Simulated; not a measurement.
{"formula": "Na3Ga(HPO4)(PO4)(OH)", "space_group": "C2/m", "property": "Bader charges", "method": {"name": "r²SCAN, with Bader's analysis of the density", "program": "our DFT code", "known_error": "In our tests on over 100 crystals, our DFT code's and VASP's mean charges of an element differed by 0.01 e in the median, and by about 0.3 e at most, in perchlorates, where our DFT code's match a calculation with all the electrons."}, "notes": ["Sites are numbered by element in the order of the structure's list, and are given only where an element's atoms differ by 0.05 e or more.", "A Bader charge is not an oxidation state: in a salt it's usually smaller, and in an alloy it also counts how the atoms share the space.", "Our own script averages the atoms' charges, and gives any maximum of the density on a bond between two like atoms of a non-metal or metalloid to those atoms.", "The remaining notes are on the crystal's structure and ground state.", "The gap in r²SCAN is typically 20 to 30% too narrow, by our tests."], "values": {"mean_charges_e": {"Na": 0.89, "Ga": 2.09, "H": 0.63, "P": 3.87, "O": -1.53}, "charges_of_unlike_sites_e": {"H1": 0.67, "H2": 0.59, "O1": -1.57, "O2": -1.5, "O3": -1.28, "O4": -1.61, "O5": -1.61, "O6": -1.55, "O7": -1.56}, "mean_basin_volumes_Å3": {"Na": 8.5, "Ga": 6.8, "H": 2.1, "P": 2.9, "O": 16.4}}, "structure": {"cell": {"a": 15.384, "b": 7.151, "c": 7.031, "beta": 96.48}, "sites": [["Na", "4e", 0.25, 0.25, 0], ["Na", "4h", 0, 0.2358, 0.5], ["Na", "4i", 0.3873, 0, 0.789], ["Ga", "4f", 0.25, 0.25, 0.5], ["H", "4i", 0.0588, 0, 0.893], ["H", "4i", 0.189, 0, 0.6827], ["P", "4i", 0.1188, 0, 0.2015], ["P", "4i", 0.3799, 0, 0.2743], ["O", "4i", 0.0269, 0, 0.2605], ["O", "4i", 0.117, 0, 0.974], ["O", "4i", 0.2411, 0, 0.6179], ["O", "4i", 0.3332, 0, 0.072], ["O", "4i", 0.4786, 0, 0.2829], ["O", "8j", 0.147, 0.3227, 0.6148], ["O", "8j", 0.17, 0.178, 0.2648]], "relaxed_in": "r²SCAN", "starting_structure": "a calculated one from the Materials Project"}, "ground_state": {"method": "r²SCAN", "program": "our DFT code", "energy_above_hull_meV_per_atom": 0, "magnetic_order": "none"}, "run_times": {"this_property": ["Our DFT code, r²SCAN single point with Bader charges (34 atoms, 120 k-points): 20 s on 16 vCPUs (AMD EPYC)."]}}